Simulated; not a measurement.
{"fragment": "Al(N(CH3)2)Cl", "formula": "AlC2H6NCl", "face": "D0₂₃-ZrAl₃(110)", "about": "Part of a network of reactions for the thermal atomic layer deposition of ZrAl3 on itself. The slab was cut from the crystal at rev-vdW-DF2's lattice (a = 4.007, c = 17.296 Å), and is 8.6 Å thick, with its lowest 57% of atoms held and Al outermost. In rev-vdW-DF2 it had the lowest surface energy of 26 endings of 5 low-index faces that aren't polar, each in its smallest cell, at chemical potentials midway between those of the film's equilibria with its two neighbouring solids. In rev-vdW-DF2's tests of this slab with Cl, CO and an adatom, a finer k-mesh than the energies' moved an energy of adsorption by up to 0.03 eV (1.9%), a wider cell (where the site was the same) by 0.01 eV (0.7%), and more held layers by 0.05 eV (3.6%), where the percentages are of those energies' mean size. The film is taken to be this form of the crystal, though it may grow in another, or be amorphous.", "method": "Plane-wave PAW DFT. rev-vdW-DF2 made the structures and vibrations, from starts that learned potentials proposed, and r²SCAN+rVV10, optB88-vdW and RPBE are single points on those structures. optB88-vdW is close kin to rev-vdW-DF2, so their agreement shows little, and RPBE has no dispersion, so it binds large fragments too weakly. A star marks what is adsorbed. Each fragment is alone in its cell on a clean face, where a film that grows is crowded and rough. Energies are electronic, with no zero-point energy unless they say so. The slab is Al66Zr18, with its lowest 48 atoms held, in a cell of 1.47 nm² by 25 Å, with a dipole correction. Its k-mesh is 2×2 shifted for structures and 3×3 shifted for energies, which are extrapolated from a Gaussian smearing of 0.2 eV. Each energy had a search for lower electronic states. rev-vdW-DF2's also tested for a magnet, and the other methods have spin only where it found one. Free molecules and solids were relaxed in rev-vdW-DF2 too, in cells and meshes of their own, and each method has one cutoff for them and the slab. Atoms count as bonded within 1.22 times the sum of their covalent radii plus 0.1 Å, and hollows of different stacking aren't told apart. Wavenumbers are with the slab held still, so by the reduced mass the stretch of a bond to one of its atoms is too low, by up to about half where that atom is much the lighter.", "search": "The learned potential PET-MAD relaxed 112 starts, which were made by docking it at random sites. It then tried 96 changes to the lowest. Another learned potential relaxed 144 more starts. DFT relaxed 3 of the proposed structures.", "known_errors": ["Against 9 binding energies of H, O and small molecules on Ru, Rh and Ir, derived from measurements, the mean absolute error was 0.33 eV (29% of the mean size) in rev-vdW-DF2, 0.49 (43%) in r²SCAN+rVV10, 0.33 (29%) in optB88-vdW and 0.29 (25%) in RPBE. In rev-vdW-DF2, all of them were too strong. RPBE's error is mostly that of NH₃ and two alkanes, which it binds too weakly or not at all. In rev-vdW-DF2, 7 differences between them of over 0.2 eV (0.61 on average) were 25% off, and 100% had the right sign. So rev-vdW-DF2 missed our pass mark (0.2 eV and 25%, with differences under 50% off and 85% right in sign). Trends between faces are barely tested. No measured case had a halogen, a precursor or a large ligand, or was on Mo or a compound.", "In all 26 whole reactions that were checked against tabulated enthalpies (of metal halides, carbonyls and RuO₄), all four methods put the way from the gaseous precursor to the film too far uphill, by a mean 1.6 to 1.9 eV a molecule (47% to 57% of the mean size). Their spread doesn't show this error, and how it's shared among the steps is unknown.", "A random 75 early fragments were searched again, about three times as hard and from another seed. In rev-vdW-DF2 that found a state over 0.1 eV lower (3% of a mean formation energy) in 6 of them, by at most 0.8 eV. The larger ones among them had had about 50 to 65 starts on PET-MAD, where later ones have 112."], "first_starts_that_became_something_else_on_PET-MAD": {"Al(N(CH3)2)* + Cl*": 7}, "formation_energy_eV": {"reaction": "Al(solid) + 2 CH4(g) + NH3(g) + HCl(g) → Al(N(CH3)2)Cl* + 3 H2(g)", "rev-vdW-DF2": -1.39, "r²SCAN+rVV10": -1.26, "optB88-vdW": -1.6, "RPBE": -0.06, "range": "1.54 eV, 143% of their mean size (0.34 eV without RPBE)", "signs": "agree"}, "in_rev-vdW-DF2": {"bonded": "Al to 4 Al and 1 Zr; N to 1 Al", "bonds_to_the_slab_Å": {"Al1–Zr(s)": [2.75], "Al1–Al(s)": [2.81, 2.91, 3.03, 3.12], "N6–Al(s)": [2.02]}, "own_bonds_Å": {"Al1–N6": 1.96, "C2–N6": 1.48, "N6–C7": 1.48, "Al1–Cl11": 2.16}, "bader_charge_e": -0.63, "bader_charges_e": {"Al1": 1.09, "C2": 0.29, "N6": -1.52, "C7": 0.28, "Cl11": -0.83}, "work_function_eV": {"clean": 4.21, "with_it": 4.2}, "d_band_centre_of_the_bonded_atoms_when_clean_eV": 1.24, "largest_move_of_a_slab_atom_Å": 0.23, "poses_and_their_eV_above_it_on_the_structures_mesh": [["Al to 4 Al and 1 Zr; N to 1 Al", 0.0], ["Al to 4 Al and 1 Zr; N to 1 Al", 0.1]], "structure_Å": "Al1 0.00 0.00 1.25; C2 2.20 -1.31 2.63; H3 1.84 -2.23 2.14; H4 1.74 -1.24 3.63; H5 3.30 -1.40 2.75; N6 1.87 -0.12 1.81; C7 2.37 1.09 2.50; H8 3.47 1.06 2.62; H9 2.10 2.00 1.93; H10 1.91 1.17 3.51; Cl11 -1.19 -0.20 3.04; Zr(s) -0.28 0.19 -1.49; Al(s) -0.75 2.67 0.04; Al(s) -2.78 0.67 0.00; Al(s) 2.44 -0.30 -0.12; Al(s) 0.28 -2.43 -0.34"}, "run_times": ["a search for a fragment's poses with the learned potential PET-MAD (95 atoms): 698 s on 16 vCPUs (AMD EPYC).", "relaxations with a learned potential, and not DFT (95 atoms): 10 s on one shared H100.", "rev-vdW-DF2 relaxation of a slab, 4 runs (84 to 95 atoms): 34 to 223 s each on 16 vCPUs (AMD EPYC, Intel Xeon).", "rev-vdW-DF2 single point on a slab, with a search for lower electronic states, 3 runs (84 to 95 atoms): 63 to 479 s each on 16 vCPUs (AMD EPYC, Intel Xeon).", "r²SCAN+rVV10 single point on a slab, with a search for lower electronic states, 2 runs (84 to 95 atoms): 99 to 164 s each on 16 vCPUs (AMD EPYC).", "optB88-vdW single point on a slab, with a search for lower electronic states, 2 runs (84 to 95 atoms): 56 to 57 s each on 16 vCPUs (AMD EPYC).", "RPBE single point on a slab, with a search for lower electronic states, 2 runs (84 to 95 atoms): 31 to 32 s each on 16 vCPUs (AMD EPYC).", "rev-vdW-DF2 force constants of an adsorbate by finite differences in the DFT code, 2 runs (95 atoms): 351 to 843 s each on 16 vCPUs (AMD EPYC, Intel Xeon)."]}